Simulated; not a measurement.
{"formula": "MgNi4Sb", "space_group": "F-43m", "property": "relaxed structure and formation energy", "method": {"name": "r²SCAN", "program": "dft", "known_error": "On alloys and other crystals with few anions or none in our tests, it missed measured formation enthalpies by 0.05 eV per atom and volumes by 1.5% on average. Its competing phases and elements may have used any of our builds. Put on one zero, their energies agreed within 0.13 meV per atom in nine of ten, but about one magnetic run in fifty ended in another state."}, "notes": ["A learned potential took the relaxation's first steps, and DFT finished it. No distortion of lower symmetry was looked for, except any that an order of spins or orbitals brings, so the crystal may be unstable against one.", "The values with spin–orbit coupling rest on a further run, with no atom moved. All the others leave it out.", "The hull is built from a list of measured and predicted phases of these elements, in the same method. Most of those were relaxed by a learned potential and then loosely by DFT, which in a few left the potential's cell as it was.", "In our tests the cohesive energies of 22 transition metals missed by 0.4 eV per atom on average, and a compound carries its elements' errors in proportion.", "The states at the Fermi level are averaged over about 0.1 eV.", "The formation energy is relative to hcp Mg, ferromagnetic fcc Ni and rhombohedral Sb.", "Our list of phases has no other structure of this formula, so none was compared."], "values": {"formation_energy_eV_per_atom": -0.073, "energy_above_hull_meV_per_atom": 146, "cohesive_energy_eV_per_atom": 3.88, "band_gap_eV": 0.0, "states_at_fermi_level_per_eV_per_atom": 0.82, "unenhanced_sommerfeld_coefficient_mJ_per_K2_per_mol_of_atoms": 1.93, "density_g_per_cm3": 8.02, "volume_Å3_per_atom": 13.14, "magnetic_order": "none", "formation_energy_with_spin_orbit_eV_per_atom": -0.07, "band_gap_with_spin_orbit_eV": 0.0, "states_at_fermi_level_with_spin_orbit_per_eV_per_atom": 0.83, "dimensions_of_bonding": 3, "is_polar": false, "nearest_neighbours_Å": {"Ni–Ni": 2.4, "Mg–Ni": 2.82, "Ni–Sb": 2.82}, "neighbours": {"Mg": "12 Ni at 2.82 Å and 4 Sb at 2.95 Å", "Ni": "6 Ni (3 at 2.40 and 3 at 2.41 Å), 3 Mg at 2.82 Å and 3 Sb at 2.82 Å [icosahedron]", "Sb": "12 Ni at 2.82 Å and 4 Mg at 2.95 Å"}, "lowest_mixture_of_other_formulas": [{"formula": "MgNiSb", "space_group": "F-43m", "share_of_atoms": 0.5, "formation_energy_eV_per_atom": -0.439, "structure_is_from": "the Materials Project"}, {"formula": "Ni", "share_of_atoms": 0.5}], "energy_above_that_mixture_meV_per_atom": 146}, "structure": {"cell": {"a": 6.807}, "sites": [["Mg", "4a", 0, 0, 0], ["Ni", "16e", 0.6251, 0.6251, 0.6251], ["Sb", "4c", 0.25, 0.25, 0.25]], "relaxed_in": "r²SCAN", "before_relaxation": {"source": "a calculated one from the Alexandria database", "space_group": "F-43m", "cell": {"a": 6.893}, "sites": [["Mg", "4a", 0, 0, 0], ["Ni", "16e", 0.6252, 0.6252, 0.6252], ["Sb", "4c", 0.25, 0.25, 0.25]]}}, "notes_on_the_results": {"notes": ["No lower state came from starting with parallel or opposed spins. The first, coarse run had moments, which died in the relaxation."]}, "run_times": {"relaxation_and_ground_state": ["The learned potential PET-OMat, first guess at the structure, which DFT may not use (6 atoms): 6 s on 4 vCPUs (AMD EPYC).", "r²SCAN single point, 12 runs: from 9 s (6 atoms, 8×8×8 k-mesh, light settings) to 47 s (12 atoms, 216 k-points, spin-polarised, light settings) on 4 vCPUs (Intel Xeon), summing to 4.5 min.", "r²SCAN relaxation, 2 runs (6 atoms, 8×8×8 k-mesh, spin-polarised): 35 s (5 steps) and 37 s (6 steps) on 4 vCPUs (Intel Xeon).", "r²SCAN single point with band energies (6 atoms, 8×8×8 k-mesh, bands at 108 k-points): 27 s on 4 vCPUs (Intel Xeon).", "r²SCAN single point with density of states (6 atoms, 6×6×6 k-mesh, 12×12×12 k-mesh for the density of states): 19 s on 4 vCPUs (Intel Xeon).", "r²SCAN+SOC single point with density of states (6 atoms, 6×6×6 k-mesh, 12×12×12 k-mesh for the density of states): 16 s on 16 vCPUs (Intel Xeon).", "Together these used 30 vCPU-minutes."]}}